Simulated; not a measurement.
{"formula": "PdGa", "space_group": "P2_13", "property": "relaxed structure and ground state", "method": {"name": "r²SCAN", "program": "ABINIT 10.8.3", "in_general": "The crystal is relaxed with density functional theory in ABINIT, a plane-wave PAW code, using r²SCAN, a meta-GGA functional, with spin. DFT starts from a learned potential's guess (PET-MAD or PET-OMat) where that lies near the starting structure, and from the starting structure too where the guess goes far. A few collinear magnetic orders are tried wherever a moment survives, and the relaxation keeps the starting symmetry unless such an order lowers it. All this is at 0 K, for perfectly ordered crystals, without zero-point energy, spin–orbit coupling, a Hubbard U or long-range dispersion forces. ABINIT's PAW files are the JTH set, which was made with PBE."}, "structure": {"cell": {"a": 4.915}, "sites": [["Pd", "4a", 0.3581, 0.3581, 0.3581], ["Ga", "4a", 0.657, 0.657, 0.657]], "relaxed_in": "r²SCAN", "starting_structure": "a measured one from the Crystallography Open Database", "before_relaxation": {"space_group": "P2_13", "cell": {"a": 4.897}, "sites": [["Pd", "4a", 0.3576, 0.3576, 0.3576], ["Ga", "4a", 0.657, 0.657, 0.657]]}}, "values": {"volume_Å3_per_atom": 14.84, "density_g_per_cm3": 9.85, "formation_energy_eV_per_atom": -0.645, "band_gap_eV": 0.0, "magnetic_order": "none"}, "measured": ["Measured at 295 K: a = 4.897 Å (Armbrüster et al., Zeitschrift für Kristallographie - New Crystal Structures 225, 617, 2010; COD 8103055). The relaxed volume is 1.1% larger. In the measured cell, the relaxed fractional coordinates put every atom within 0.01 Å of its measured place."], "notes_on_the_results": {"notes": ["Relaxed PdGa: space group P2_13, 8 atoms in the primitive cell, 14.84 Å³ per atom, 9.85 g/cm³", "Neighbours: Pd has 7 Ga (1 at 2.55, 3 at 2.58 and 3 at 2.72 Å) and 6 Pd at 3.02 Å. Ga has 7 Pd (1 at 2.55, 3 at 2.58 and 3 at 2.72 Å) and 6 Ga at 3.04 Å.", "Formation energy: −0.645 eV per atom, from fcc Pd (space group Fm-3m, ferromagnetic in r²SCAN, unlike the real metal; the moments lower it by about 10 meV per atom) and α-Ga (space group Cmce).", "Magnetism: no moments. No lower state came from starting with parallel spins.", "Band gap (r²SCAN): none, so it is a metal. Its electrons could fill whole bands, but these overlap the next by at least 1.61 eV. The density of states at the Fermi level, averaged over about 0.1 eV, is 0.26 per eV per atom."]}, "run_times": {"this_calculation": ["ABINIT, r²SCAN single point, 4 runs (8 atoms): from 74 s (250 k-points, light settings) to 2.6 min (250 k-points, spin-polarised, light settings) on 16 vCPUs, summing to 7.4 min.", "The learned potential PET-OMat, finite-difference Hessian to precondition DFT's relaxation (8 atoms): 11 s on 4 vCPUs (AMD EPYC).", "ABINIT, r²SCAN relaxation (8 atoms, 250 k-points, 3 steps): 4.0 min on 16 vCPUs (AMD EPYC).", "ABINIT, r²SCAN single point with band energies (8 atoms, 432 k-points, bands at 69 k-points): 3.0 min on 16 vCPUs (Intel Xeon).", "Together these used 3.9 vCPU-hours."]}}